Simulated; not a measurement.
{"formula": "FePt4Ag", "space_group": "P4/mmm", "property": "magnetic ground state among collinear orders", "method": {"name": "r²SCAN", "program": "dft", "known_error": "On metals of V to Ni other than oxides and halides in our tests, it told rightly whether a magnet has a net moment or is an antiferromagnet in 82 of 96, made strong magnets' net moments 14% too large on average, and gave moments to 13 of 22 that have no magnetic order. Its competing phases and elements may have used any of our builds. Put on one zero, their energies agreed within 0.13 meV per atom in nine of ten, but about one magnetic run in fifty ended in another state."}, "notes": ["The moments are spins alone, and a site's is that within a sphere whose radius is about 0.4 of its atom's shortest bond.", "A label such as Pt1 counts that element's sites, in the structure's order.", "The values with spin–orbit coupling rest on a further run, with no atom moved and the spins started along c. All the others leave it out.", "Moments that are too large can reverse the polarisation's sign, as they do in iron.", "r²SCAN puts the magnetic metals Cr, Fe and Co too low in energy beside many of their compounds, so one that has been made can seem unstable, most of all where that element is among its competing phases.", "In our tests r²SCAN made most magnetic metals' net moments too large, a few by over half. A weak moment can be several times too large, and even a large one may not be real."], "caution": "Some of these results are doubtful; see the notes after them.", "values": {"magnetic_order": "ferromagnetic", "kind_of_order_is_decided_in_this_method": false, "net_moment_μB_per_formula_unit": 4.12, "magnetisation_T": 0.53, "site_moments_μB": {"Fe": 3.36, "Pt1": 0.08, "Pt2": 0.34}, "spin_polarisation_at_fermi_level_percent": -28, "with_spin_orbit": {"sizes_of_spin_moments_μB": {"Fe": 3.33, "Pt": {"from": 0.05, "to": 0.3}}, "net_spin_moment_μB_per_formula_unit": 3.93}, "without_it_on_the_same_k_points": {"sizes_of_spin_moments_μB": {"Fe": 3.36, "Pt": {"from": 0.07, "to": 0.32}}, "net_spin_moment_μB_per_formula_unit": 4.06}, "list_of_orders": [{"order": "spins opposed in none of the Fe–Fe pairs at 2.75 Å and all at 11.97 Å", "energy_meV_per_magnetic_atom": -2.9}, {"order": "parallel spins", "energy_meV_per_magnetic_atom": 0}, {"order": "spins opposed in none of the Fe–Fe pairs at 2.75 Å and half at 11.97 Å", "energy_meV_per_magnetic_atom": 0.6}, {"order": "spins opposed in 1/4 of the Fe–Fe pairs at 2.75 Å and none at 11.97 Å", "energy_meV_per_magnetic_atom": 65}, {"order": "spins opposed in all of the Fe–Fe pairs at 2.75 Å and all at 11.97 Å", "energy_meV_per_magnetic_atom": 70}]}, "structure": {"cell": {"a": 2.75, "c": 11.993}, "sites": [["Fe", "1a", 0, 0, 0], ["Pt", "2g", 0, 0, 0.3225], ["Pt", "2h", 0.5, 0.5, 0.1508], ["Ag", "1d", 0.5, 0.5, 0.5]], "relaxed_in": "r²SCAN", "starting_structure": "a calculated one from the Alexandria database"}, "ground_state": {"method": "r²SCAN", "program": "dft", "energy_above_hull_meV_per_atom": 76}, "notes_on_the_results": {"notes": ["By their coarse meshes of k-points, the list's energies can be several meV off.", "The polarisation is averaged over about 0.1 eV, and is negative since it favours the minority spin.", "The magnetic order is undecided, since the lowest states are too close to rank with confidence. One of them has opposed spins and no net moment, and the values are for another.", "No state is clearly lower than this one, of those found from 12 collinear starts. The list's distances and energies, per Fe, are from rougher runs with fewer k-points, on the structure relaxed from parallel spins. With the full k-points, and relaxed only where that promised a gain, the best other state lies 0.2 meV per Fe lower. That is so slight that parallel spins are shown by convention. The list leaves out further states, from +67 up."]}}